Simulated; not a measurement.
{"formula": "YbBe2H6", "space_group": "P-1", "property": "orbital make-up of the electronic states", "method": {"name": "r²SCAN, with Löwdin's projections of the states", "program": "our DFT code", "known_error": "In our tests on 61 crystals, our DFT code and VASP agreed within 0.05 eV on a centre and 1 point on a share nine times in ten, but another choice of orbitals often changes a share by 10 to 60% of itself, and typically moves a centre by 0.1 eV, or by 0.3 for an early metal's d and 0.7 for a metal's p."}, "notes": ["Our DFT code projects the states on free atoms' orbitals, made orthogonal by Löwdin's method, and our own script averages over energy, so counts and shares are approximate.", "A shell's centre is the mean energy of the middle 80% of its filled states, over all its element's atoms, and its marks are the means around their 10% and 90% points. Its count includes its share of the bonds, so a formally empty shell has one too.", "Energies are from the Fermi level, and states are counted down to −12 eV, or −17 for Yb 5d. A shell may have gaps between its marks, so its centre is a mean and needn't be a level. Weight in a distant band can pull a mark far out, and the centre too.", "Densities of states are of both spins, and are converged to about 5%, except beside narrow peaks and in dips. Those at the Fermi level are averaged over about 0.1 eV, so beside a steep edge they take in its tail.", "The rest of the states lies in shells that aren't named, such as most elements' outer s, or in no orbital, as between the atoms. Most metals' empty p shells aren't projected on, so their neighbours' counts and shares take in part of that weight.", "The d shell of Yb is wide enough to take in part of the neighbours' states, so its weight in the filled states and at the Fermi level can be too high.", "These states are calculated without spin–orbit coupling, which would split Yb 4f.", "The remaining notes are on the crystal's structure and ground state.", "r²SCAN binds trivalent Yb too weakly, by about 0.6 eV for each Yb atom beyond its usual error, and divalent YbCl₂ by 0.4, in our tests against measurement."], "caution": "Some of these results are doubtful; see the notes after them.", "structure": {"cell": {"a": 4.311, "b": 4.037, "c": 5.443, "alpha": 88.42, "beta": 73.26, "gamma": 69.36}, "sites": [["Yb", "1a", 0, 0, 0], ["Be", "2i", 0.4081, 0.371, 0.6537], ["H", "2i", 0.0469, 0.4639, 0.759], ["H", "2i", 0.4316, 0.8333, 0.1756], ["H", "2i", 0.4474, 0.7219, 0.6259]], "relaxed_in": "r²SCAN", "starting_structure": "a calculated one from the Alexandria database"}, "values": {"filled_shells": {"Yb 5d": {"electrons_per_atom": 1.3, "centre_eV": -5.83, "lower_mark_eV": -8.8, "upper_mark_eV": -3.9}, "Yb 4f": {"electrons_per_atom": 13.9, "centre_eV": -0.21, "lower_mark_eV": -0.3, "upper_mark_eV": -0.1}, "H 1s": {"electrons_per_atom": 1.0, "centre_eV": -5.92, "lower_mark_eV": -9.2, "upper_mark_eV": -4.2}}, "states_at_the_fermi_level_per_eV_per_atom": 0.049, "mean_states_per_eV_per_atom_in_ranges_from_the_fermi_level": {"−1.5 to 0 eV": 1.04, "−0.3 to 0 eV": 4.97, "0 to 0.3 eV": 0.017, "0 to 1.5 eV": 0.1}, "shares_at_the_fermi_level_percent": {"Yb 4f": 97, "H 1s": 1, "Yb 5d": 1, "the rest": 1}, "states_at_the_fermi_level_per_eV_per_atom_of_its_element": {"Yb 5d": 0.003, "Yb 4f": 0.43, "H 1s": 0.001}}, "ground_state": {"method": "r²SCAN", "program": "our DFT code", "energy_above_hull_meV_per_atom": 77, "magnetic_order": "none"}, "notes_on_the_results": {"notes": ["Averaged over about 0.1 eV, the curve that gives the ranges' means has 0.509 at its own Fermi level, so the figures at the Fermi level depend much on how the states are smeared and sampled.", "Within 1.5 eV of the Fermi level the density of states, per eV and atom and averaged over about 0.1 eV, is highest (6.83) at −0.20 eV. It stays above half of that from −0.33 to −0.12 eV. Unaveraged, it is under 0.002, as in a gap or a very light band, from about −3.38 to −0.38 eV.", "The remaining notes are on the crystal's structure and ground state.", "r²SCAN puts ytterbium's filled 4f states too high, which often closes a gap. In that functional the crystal's electrons nearly fill whole bands, so the real one may well be a semiconductor."]}, "run_times": {"this_property": ["Our DFT code, r²SCAN single point with density of states (9 atoms, 630 k-points, 3,757-point k-mesh for the density of states): 34 s on 16 vCPUs (Intel Xeon)."]}}